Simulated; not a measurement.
{"fragment": "CHNH2", "formula": "CH3N", "face": "ScSi(010)", "about": "Part of a network of reactions for the thermal atomic layer deposition of ScSi on itself. The slab was cut from the crystal at rev-vdW-DF2's lattice (a = 3.975, b = 9.870, c = 3.658 Å), and is 7.6 Å thick, with its lowest 50% of atoms held and Sc and Si outermost. In rev-vdW-DF2 it had the lowest surface energy of 26 endings of 9 low-index faces that aren't polar, each in its smallest cell, at chemical potentials midway between those of the film's equilibria with its two neighbouring solids. In rev-vdW-DF2's tests of this slab with Cl, CO and an adatom, a finer k-mesh than the energies' moved an energy of adsorption by up to 0.01 eV (0.6%), a wider cell (where the site was the same) by 0.007 eV (0.3%), and more held layers by 0.02 eV (1.1%), where the percentages are of those energies' mean size. Its low work function can bring the program's warning of density in the vacuum, but 7.5 Å more vacuum moved the energies of HN(CH₃)₂, CH₃ and Br by at most 0.001 eV (0.1% of their binding).", "method": "Plane-wave PAW DFT. rev-vdW-DF2 made the structures and vibrations, from starts that learned potentials proposed, and r²SCAN+rVV10, optB88-vdW and RPBE are single points on those structures. optB88-vdW is close kin to rev-vdW-DF2, so their agreement shows little, and RPBE has no dispersion, so it binds large fragments too weakly. A star marks what is adsorbed. Each fragment is alone in its cell on a clean face, where a film that grows is crowded and rough. Energies are electronic, with no zero-point energy unless they say so. The slab is Sc32Si32, with its lowest 32 atoms held, in a cell of 1.16 nm² by 25 Å, with a dipole correction. Its k-mesh is 2×2 shifted for structures and 3×3 for energies, which are extrapolated from a Gaussian smearing of 0.2 eV. Each energy had a search for lower electronic states. rev-vdW-DF2's also tested for a magnet, and the other methods have spin only where it found one. Free molecules and solids were relaxed in rev-vdW-DF2 too, in cells and meshes of their own, and each method has one cutoff for them and the slab. Atoms count as bonded within 1.22 times the sum of their covalent radii plus 0.1 Å, and hollows of different stacking aren't told apart. Wavenumbers are with the slab held still, so by the reduced mass the stretch of a bond to one of its atoms is too low, by up to about half where that atom is much the lighter.", "search": "The learned potential PET-MAD relaxed 40 starts, which were made by docking it at random sites. It then tried 16 changes to the lowest. Another learned potential relaxed 96 more starts. DFT relaxed 5 of the proposed structures.", "known_errors": ["Against 9 binding energies of H, O and small molecules on Ru, Rh and Ir, derived from measurements, the mean absolute error was 0.33 eV (29% of the mean size) in rev-vdW-DF2, 0.49 (43%) in r²SCAN+rVV10, 0.33 (29%) in optB88-vdW and 0.29 (25%) in RPBE. In rev-vdW-DF2, all of them were too strong. RPBE's error is mostly that of NH₃ and two alkanes, which it binds too weakly or not at all. In rev-vdW-DF2, 7 differences between them of over 0.2 eV (0.61 on average) were 25% off, and 100% had the right sign. So rev-vdW-DF2 missed our pass mark (0.2 eV and 25%, with differences under 50% off and 85% right in sign). Trends between faces are barely tested. No measured case had a halogen, a precursor or a large ligand, or was on Mo or a compound.", "A random 75 early fragments were searched again, about three times as hard and from another seed. In rev-vdW-DF2 that found a state over 0.1 eV lower (3% of a mean formation energy) in 6 of them, by at most 0.8 eV. The larger ones among them had had about 50 to 65 starts on PET-MAD, where later ones have 112."], "formation_energy_eV": {"reaction": "CH4(g) + NH3(g) → CHNH2* + 2 H2(g)", "rev-vdW-DF2": 1.4, "r²SCAN+rVV10": 1.59, "optB88-vdW": 1.33, "RPBE": 2.14, "range": "0.81 eV, 50% of their mean size (0.26 eV without RPBE)", "signs": "agree"}, "in_rev-vdW-DF2": {"bonded": "C to 2 Sc and 1 Si; N to 1 Sc", "bonds_to_the_slab_Å": {"C1–Si(s)": [2.26], "C1–Sc(s)": [2.28, 2.59], "N3–Sc(s)": [2.25]}, "own_bonds_Å": {"C1–H2": 1.1, "C1–N3": 1.48, "N3–H4": 1.02, "N3–H5": 1.02}, "bader_charge_e": -0.93, "bader_charges_e": {"C1": -0.5, "H2": -0.04, "N3": -1.1, "H4": 0.35, "H5": 0.35}, "work_function_eV": {"clean": 2.93, "with_it": 2.77}, "d_band_centre_of_the_bonded_atoms_when_clean_eV": 1.38, "largest_move_of_a_slab_atom_Å": 0.16, "wavenumbers_cm-1": "108 186 211 334 396 506 697 773 972 1048 1283 1532 2914 3321 3414", "poses_and_their_eV_above_it_on_the_structures_mesh": [["C to 2 Sc and 1 Si; N to 1 Sc", 0.0], ["C to 1 Sc and 1 Si; N to 1 Sc", 0.05], ["C to 2 Sc; N to 1 Sc", 0.05]], "structure_Å": "C1 0.00 0.00 1.51; H2 0.61 0.70 2.10; N3 0.23 -1.34 2.09; H4 0.77 -1.34 2.96; H5 -0.65 -1.86 2.23; Si(s) 1.01 0.79 -0.35; Sc(s) -1.67 0.70 0.12; Sc(s) 1.14 -1.85 0.10"}, "run_times": ["a search for a fragment's poses with the learned potential PET-MAD (69 atoms): 173 s on 16 vCPUs (AMD EPYC).", "relaxations with a learned potential, and not DFT (69 atoms): 12 s on one shared H100.", "rev-vdW-DF2 relaxation of a slab, 6 runs (64 to 69 atoms): 66 to 279 s each on 16 vCPUs (AMD EPYC, Intel Xeon).", "rev-vdW-DF2 single point on a slab, with a search for lower electronic states, 4 runs (64 to 69 atoms): 26 to 797 s each on 16 vCPUs (AMD EPYC, Intel Xeon).", "r²SCAN+rVV10 single point on a slab, with a search for lower electronic states, 2 runs (64 to 69 atoms): 92 to 99 s each on 16 vCPUs (AMD EPYC).", "optB88-vdW single point on a slab, with a search for lower electronic states, 2 runs (64 to 69 atoms): 34 to 62 s each on 16 vCPUs (AMD EPYC).", "RPBE single point on a slab, with a search for lower electronic states, 2 runs (64 to 69 atoms): 47 to 48 s each on 16 vCPUs (AMD EPYC, Intel Xeon).", "rev-vdW-DF2 force constants of an adsorbate by finite differences in the DFT code (69 atoms): 921 s on 16 vCPUs (Intel Xeon)."]}